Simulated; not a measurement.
{"formula": "KTlFe2Cl8", "space_group": "C2/m", "property": "magnetic ordering temperature, exchange couplings and magnons", "method": {"name": "r²SCAN+U+rVV10 (U = 2.5 eV on Fe) fit to collinear orders' energies, with a classical Monte Carlo", "program": "The DFT code and UppASD 6.0.2", "known_error": "On oxides and fluorides with a U it was mostly too low, and came within a quarter of the measured ordering temperature for 7 of 9 in our first test but only 1 of 11 in a second, where it gave 0.1 to 2 times the measured one, and it was far too high for a ferromagnetic iodide."}, "notes": ["These values belong to the calculated collinear order, which may well not be the real one, and another order would have others.", "The couplings are from the energies of collinear orders, with the relaxed crystal held. 19 runs were made, in cells of up to 24 atoms. The k-meshes have 15 to 30 points.", "The model leaves out anisotropy, which can hold a collinear order against a small gain.", "The Curie–Weiss temperature is much rougher than an ordering temperature, and can have the wrong sign where couplings compete.", "A coupling's neighbours are the number of such pairs that an atom of its first site has, on average.", "With the same couplings, quantum spins S would have mean-field and Curie–Weiss temperatures (S + 1)/S times as large as these classical ones.", "With a U the couplings and magnons may still be too strong. Classical spins order too low, which can hide that in the temperature.", "The values leave out spin–orbit coupling.", "The remaining notes are on the crystal's structure and ground state.", "In our tests on five chlorides and bromides, the gap in r²SCAN with a U was up to 1.5 eV too narrow.", "r²SCAN+U+rVV10 can choose the wrong magnetic order, or give one to a crystal that really has none."], "caution": "Some of these results are doubtful; see the notes after them.", "values": {"neel_temperature_K": null, "mean_field_temperature_K": 12, "curie_weiss_temperature_K": -5.8, "model_keeps_the_order": false, "magnon_bandwidth_meV": null, "mean_spins_with_what_they_induce_μB": {"Fe": 5.0}, "chief_couplings": [{"pair": "Fe–Fe", "distance_Å": 5.25, "neighbours": 1, "spins": "parallel", "J_meV": 0.32}, {"pair": "Fe–Fe", "distance_Å": 5.28, "neighbours": 1, "spins": "parallel", "J_meV": 0.11}, {"pair": "Fe–Fe", "distance_Å": 6.1, "neighbours": 4, "spins": "half opposed", "J_meV": 0.29}, {"pair": "Fe–Fe", "distance_Å": 7.16, "neighbours": 2, "spins": "opposed", "J_meV": -0.89}, {"pair": "Fe–Fe", "distance_Å": 7.16, "neighbours": 2, "spins": "half opposed", "J_meV": -0.09}, {"pair": "Fe–Fe", "distance_Å": 7.27, "neighbours": 2, "spins": "half opposed", "J_meV": -0.08}, {"pair": "Fe–Fe", "distance_Å": 8.88, "neighbours": 2, "spins": "opposed", "J_meV": -0.03}, {"pair": "Fe–Fe", "distance_Å": 8.9, "neighbours": 2, "spins": "opposed", "J_meV": -0.44}]}, "structure": {"cell": {"a": 9.877, "b": 7.161, "c": 10.2, "beta": 89.22}, "sites": [["K", "2a", 0, 0, 0], ["Tl", "2c", 0, 0, 0.5], ["Fe", "4i", 0.4337, 0, 0.7516], ["Cl", "4i", 0.3186, 0, 0.9383], ["Cl", "4i", 0.3228, 0, 0.5654], ["Cl", "8j", 0.0651, 0.2492, 0.752]], "relaxed_in": "r²SCAN+U+rVV10 (U = 2.5 eV on Fe)", "starting_structure": "a calculated one from the Alexandria database"}, "ground_state": {"method": "r²SCAN+U+rVV10", "program": "dft", "energy_above_hull_meV_per_atom": 30, "magnetic_order": "antiferromagnetic"}, "notes_on_the_results": {"notes": ["They are fitted to E = −Σ J e·e over pairs of unit vectors, so a positive J favours parallel spins. There are 8 couplings, out to 8.9 Å, which take in those of longer bonds. The fit has no separate term for 2 bonds within that reach, the shortest at 8.79 Å, so their couplings are either missing or taken in by others. The fit misses the energies by 0.01 meV per spin, where those energies span 3.6 meV per spin.", "All of one atom's couplings add up to: Fe +3.17 meV. In such a sum each counts as positive where it favours this order. In the model, parallel spins lie 2.3 meV per spin above this order, with the structure held.", "Cooled in UppASD, the model ends in a spiral or canted state, 0.01 meV per spin below this order. That gain is 0.9% of the cooled state's energy. In that state the Fe–Fe pairs at 6.10 Å that are opposed in this order have a mean cosine of +0.05, and the Fe–Fe pairs at 7.16 Å that are opposed in this order have a mean cosine of −0.64.", "In a classical Monte Carlo (UppASD) the cooled state orders at 6.2 K, against 12 K in mean field. Since that state isn't the collinear order that was calculated, only the mean-field figure, which is nearly the same for both, is given as a value. In one direction the order has next to no stiffness, so the Monte Carlo's figure depends much on the shape of the sample that was simulated, and isn't given as a value.", "The remaining notes are on the crystal's structure and ground state.", "The crystal's relaxation moved far from the starting structure."]}, "run_times": {"this_property": ["r²SCAN+U+rVV10 single point, 17 runs (24 atoms, spin-polarised): from 9 s (16 k-points) to 39 s (15 k-points) on 16 vCPUs, summing to 5.0 min.", "r²SCAN+U+rVV10 single point, 2 runs (12 atoms, 30 k-points, spin-polarised): 19 to 39 s each on 4 vCPUs (Intel Xeon).", "UppASD, classical Heisenberg Monte Carlo temperature scan with the model's ground state (4 spins and 32 couplings per cell, supercells of some thousands of spins): 25 s on 16 vCPUs (Intel Xeon).", "Together these used 90 vCPU-minutes."]}}